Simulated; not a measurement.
{"formula": "ZrNiRu2B", "space_group": "P4/mmm", "property": "orbital make-up of the electronic states", "method": {"name": "r²SCAN, with Löwdin's projections of the states", "program": "our DFT code", "known_error": "In our tests on 61 crystals, our DFT code and VASP agreed within 0.05 eV on a centre and 1 point on a share nine times in ten, but another choice of orbitals often changes a share by 10 to 60% of itself, and typically moves a centre by 0.1 eV, or by 0.3 for an early metal's d and 0.7 for a metal's p."}, "notes": ["Our DFT code projects the states on free atoms' orbitals, made orthogonal by Löwdin's method, and our own script averages over energy, so counts and shares are approximate.", "A shell's centre is the mean energy of the middle 80% of its filled states, over all its element's atoms, and its marks are the means around their 10% and 90% points. Its count includes its share of the bonds, so a formally empty shell has one too.", "Energies are from the Fermi level, and states are counted down to −12 eV, or −17 for Zr 4d and B 2p. A shell may have gaps between its marks, so its centre is a mean and needn't be a level. Weight in a distant band can pull a mark far out, and the centre too.", "Densities of states are of both spins, and are converged to about 5%, except beside narrow peaks and in dips. Those at the Fermi level are averaged over about 0.1 eV, so beside a steep edge they take in its tail.", "The rest of the states lies in shells that aren't named, such as most elements' outer s, or in no orbital, as between the atoms. Most metals' empty p shells aren't projected on, so their neighbours' counts and shares take in part of that weight."], "caution": "The crystal's structure or ground state is in some doubt; see the notes after the results.", "structure": {"cell": {"a": 4.136, "c": 3.844}, "sites": [["Zr", "1a", 0, 0, 0], ["Ni", "1c", 0.5, 0.5, 0], ["Ru", "2e", 0, 0.5, 0.5], ["B", "1d", 0.5, 0.5, 0.5]], "relaxed_in": "r²SCAN", "starting_structure": "a calculated one from the Alexandria database"}, "values": {"filled_shells": {"Zr 4d": {"electrons_per_atom": 2.8, "centre_eV": -2.89, "lower_mark_eV": -4.9, "upper_mark_eV": -1.3}, "Ni 3d": {"electrons_per_atom": 8.8, "centre_eV": -2.46, "lower_mark_eV": -4.4, "upper_mark_eV": -1.1}, "Ru 4d": {"electrons_per_atom": 7.4, "centre_eV": -2.81, "lower_mark_eV": -5.4, "upper_mark_eV": -0.9}, "B 2p": {"electrons_per_atom": 2.6, "centre_eV": -4.7, "lower_mark_eV": -6.5, "upper_mark_eV": -1.9}}, "states_at_the_fermi_level_per_eV_per_atom": 0.25, "mean_states_per_eV_per_atom_in_ranges_from_the_fermi_level": {"−1.5 to 0 eV": 0.84, "−0.3 to 0 eV": 0.28, "0 to 0.3 eV": 0.4, "0 to 1.5 eV": 0.37}, "shares_at_the_fermi_level_percent": {"Ru 4d": 65, "Ni 3d": 22, "Zr 4d": 5, "B 2p": 3, "the rest": 6}, "states_at_the_fermi_level_per_eV_per_atom_of_its_element": {"Zr 4d": 0.057, "Ni 3d": 0.27, "Ru 4d": 0.4, "B 2p": 0.033}}, "ground_state": {"method": "r²SCAN", "program": "our DFT code", "energy_above_hull_meV_per_atom": 25, "magnetic_order": "ferromagnetic"}, "notes_on_the_results": {"notes": ["Within 1.5 eV of the Fermi level the density of states, per eV and atom and averaged over about 0.1 eV, is highest (1.81) at −1.30 eV. Within 1.5 eV of the Fermi level it is lowest (0.16) at +0.60 eV.", "The remaining notes are on the crystal's structure and ground state.", "DFT often gives a metal weak moments that the real one lacks, so this one's may not be real."]}, "run_times": {"this_property": ["Our DFT code, r²SCAN single point with density of states (5 atoms, 9×9×9 k-mesh, 4,352-point k-mesh for the density of states, spin-polarised): 14 s on 16 vCPUs (AMD EPYC)."]}}